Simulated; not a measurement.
{"formula": "NiCuZn4", "space_group": "C2/m", "property": "plasma frequency and Fermi velocity", "method": {"name": "r²SCAN", "program": "The DFT code and BoltzTraP2 26.3.1", "known_error": "In our tests on 28 metals, its plasma frequencies missed the measured ones by 13% in the median and were mostly too high, most of all in the magnets Fe and FeSn, at 1.7 and 2.6 times the measured."}, "notes": ["BoltzTraP2 interpolated the bands from 2018 irreducible k-points. The sums over the Fermi surface are at 300 K, without spin–orbit coupling. The plasma frequency is Drude's, unscreened. All electrons are taken to have one mean free path λ, which isn't calculated. Correlations that make electrons heavier are left out."], "caution": "The crystal's structure or ground state is in some doubt; see the notes after the results.", "values": {"plasma_frequency_eV": 7.13, "rms_fermi_velocity_1e5_m_per_s": 9.55, "resistivity_times_mean_free_path_1e-16_ohm_m2": 9.51, "lowest_plasma_frequency_eV": 6.42, "highest_plasma_frequency_eV": 7.68, "resistivity_times_mean_free_path_along_best_axis_1e-16_ohm_m2": 8.36, "resistivity_times_mean_free_path_along_worst_axis_1e-16_ohm_m2": 11.9}, "structure": {"cell": {"a": 9.166, "b": 2.979, "c": 5.853, "beta": 108.69}, "sites": [["Ni", "2a", 0, 0, 0], ["Cu", "2c", 0, 0, 0.5], ["Zn", "4i", 0.3393, 0, 0.6763], ["Zn", "4i", 0.3422, 0, 0.1645]], "relaxed_in": "r²SCAN", "starting_structure": "a calculated one from the Alexandria database"}, "ground_state": {"method": "r²SCAN", "program": "dft", "energy_above_hull_meV_per_atom": 47, "magnetic_order": "none"}, "notes_on_the_results": {"notes": ["The plasma frequency is 7.68 eV at 7° from the normal to the ab plane, 7.22 along b and 6.42 at 7° from a, with a root mean square of 7.13. On their own k-mesh, these sums have 0.27 states per eV and atom at the Fermi level.", "The resistivity times λ is 8.36 × 10⁻¹⁶ Ω m² at 6° from the normal to the ab plane, 8.96 along b and 11.9 at 6° from a, with a harmonic mean of 9.51.", "The remaining notes are on the crystal's structure and ground state.", "The crystal's relaxation moved far from the starting structure."]}, "run_times": {"this_property": ["r²SCAN single point with band energies (6 atoms, 600 k-points, bands at 262 k-points): 19 s on 4 vCPUs (AMD EPYC).", "r²SCAN single point with band energies, 4 runs (6 atoms, 600 k-points): from 9 s (bands at 320 k-points) to 16 s (bands at 2,018 k-points) on 16 vCPUs (AMD EPYC), summing to 45 s.", "BoltzTraP2, band interpolation and Boltzmann transport, 3 runs (6 atoms, 4 bands): from 9 s (262 irreducible k-points) to 30 s (2,018 irreducible k-points) on 4 vCPUs (AMD EPYC), summing to 50 s.", "Together these used 17 vCPU-minutes."]}}